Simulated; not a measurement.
{"material": "amorphous Zr₆₁Ti₃₉ oxide", "family": "optical oxide films and glasses", "design": {"base": "Zr", "second": "Ti", "second_percent": 39, "third": null, "third_percent": 0, "fourth": null, "fourth_percent": 0}, "nominal_atomic_percent": {"O": 66.67, "Ti": 13.0, "Zr": 20.33}, "method": "One cell of this glass, which learned potentials quenched from the melt and DFT then relaxed. One cell's values scatter about the glass's. Springs kept the hot anions from pairing. So fast a quench leaves more disorder than a real glass has, and the composition may really crystallise or unmix. VASP then calculated the cells in r²SCAN+rVV10 at one k-point, without spin. A cell counts as relaxed if no force is over 0.15 eV/Å. A learned potential proposes how the ions follow a strain or a field, and directions in which it slides are pinned. That can leave one cell's modulus a fifth too high. The moduli are Voigt's averages, an upper bound. Neighbours are counted within 1.32 times the cation's usual distance to its three nearest anions, and their means are over the cations. The mean bond length averages each kind of bond's median. The formation energy is from the elements' crystals and molecules, whose runs had their own cutoff and k-meshes, with no correction. The electrons' responses are plain r²SCAN's. The spectrum is of independent electrons on a finer mesh, with the empty bands raised by HSE06's shift. Tauc's line is fitted where α is 30,000 to 200,000 per cm, and no gap is given where it ends well below the cells' lowest transitions. The index is at 633 nm, from ε∞ in a finite field, with that spectrum's dispersion.", "check_against_measurements": {"summary": "Against measurements on dense films and bulk glasses of oxides and oxynitrides, this method's mean error, and its root-mean-square error in a change, were: density 1% low and 5% (45 cases); Young's modulus 18% low and 21% (29 cases); index 1% high and 3% (34 cases); dielectric constant κ 3% low and 37% (76 cases); Tauc gap 13% low and 23% (31 cases, and 1 with no value). Over amorphous materials of all sorts, they were 1% high and 2% for 50 bond lengths, and 1% high and 13% for 53 coordination numbers. No formation energy or thermal conductivity was compared.", "properties": {"density": {"bar": "met", "least_change_taken_as_resolved": "12%"}, "Young's modulus": {"bar": "missed, with an error in a change of 21% (23% among films), against a bar of 11% and 64% for predicting no change", "least_change_taken_as_resolved": "26%"}, "refractive index": {"bar": "missed, with an error in a change of 4.1% among films, against a bar of 3.5% and 19% for predicting no change", "least_change_taken_as_resolved": "7%"}, "dielectric constant κ": {"bar": "missed, with an error in a change of 37% (45% among films), against a bar of 15% and 90% for predicting no change", "least_change_taken_as_resolved": "57%"}, "Tauc gap": {"bar": "missed, with an error in a change of 23%, against a bar of 9% and 39% for predicting no change", "least_change_taken_as_resolved": "26%"}, "mean bond length": {"bar": "missed, with an error in a change of 2.7% among films, against a bar of 2% and 22% for predicting no change", "least_change_taken_as_resolved": "4%"}, "mean coordination number": {"bar": "missed, with an error in a change of 13% (15% among films), against a bar of 10% and 69% for predicting no change", "least_change_taken_as_resolved": "17%"}}}, "known_limit": "In the comparison with measurements, five of nine films with much La or Zr had a calculated κ of 1.6 to 1.8 times the measured one, though two of LaLuO₃ had a third too little. So a rise in κ that comes from adding either may not be real.", "atoms_in_the_cell": {"O": 66, "Ti": 13, "Zr": 20}, "density_g_per_cm3": 4.849, "youngs_modulus_gpa": 136.342, "mean_coordination": 6.182, "mean_bond_length_angstrom": 2.067, "formation_energy_ev_per_atom": -3.51, "static_dielectric_constant": 22.885, "refractive_index": 2.254, "tauc_gap_ev": 4.365, "bulk_modulus_gpa": 122.52, "shear_modulus_gpa": 51.86, "electronic_dielectric_constant": 4.857, "hse06_gap_between_levels_at_gamma_ev": 4.138, "failures": [], "structure_from_the_learned_potential": {"cubic_cell_side_angstrom": 10.635, "positions_angstrom": {"O": [[9.664, 6.118, 9.378], [3.392, 1.832, 5.522], [0.388, 7.877, 0.514], [0.133, 2.021, 9.493], [1.844, 3.498, 0.136], [5.467, 8.483, 9.678], [6.745, 0.289, 6.573], [2.984, 6.342, 6.631], [8.634, 3.466, 5.512], [9.801, 4.085, 0.673], [8.126, 5.531, 4.071], [10.31, 9.694, 8.814], [8.016, 4.046, 9.127], [6.179, 3.497, 0.321], [6.426, 5.654, 7.429], [4.534, 10.373, 8.115], [10.198, 2.887, 3.263], [7.896, 3.609, 2.302], [3.323, 5.791, 1.144], [8.298, 5.914, 1.521], [0.555, 8.47, 4.973], [7.199, 10.626, 9.492], [2.475, 0.492, 10.611], [9.637, 7.546, 2.958], [8.087, 1.318, 4.524], [2.709, 3.915, 4.054], [2.249, 8.573, 8.782], [7.832, 7.953, 8.304], [2.044, 3.485, 8.149], [6.745, 5.832, 9.973], [8.916, 10.223, 2.968], [1.106, 9.202, 2.411], [2.958, 7.757, 3.606], [5.421, 8.665, 6.279], [5.176, 0.092, 0.478], [10.326, 0.659, 1.016], [0.717, 0.263, 4.825], [8.531, 9.339, 0.533], [5.528, 6.204, 4.672], [6.713, 3.061, 6.896], [6.536, 1.585, 2.183], [7.517, 7.989, 4.407], [3.02, 9.309, 5.685], [0.713, 2.909, 5.797], [8.87, 9.449, 5.831], [9.443, 1.187, 7.325], [4.276, 2.642, 2.134], [6.361, 7.601, 1.203], [2.928, 0.288, 3.414], [5.715, 3.532, 4.335], [1.673, 2.185, 2.18], [1.061, 5.464, 2.191], [4.302, 5.263, 9.257], [10.257, 3.98, 7.76], [1.506, 0.625, 7.338], [8.176, 1.838, 0.294], [8.739, 5.859, 6.572], [5.5, 2.075, 9.064], [10.583, 5.582, 4.7], [4.308, 4.121, 6.859], [3.502, 8.202, 0.653], [5.405, 0.201, 4.429], [1.602, 5.898, 9.108], [6.294, 9.655, 2.451], [10.486, 7.788, 7.122], [5.616, 5.289, 2.059]], "Ti": [[1.252, 1.655, 0.447], [7.955, 1.771, 6.322], [6.658, 9.297, 0.624], [5.971, 3.479, 2.394], [9.912, 8.968, 1.913], [2.951, 5.108, 8.006], [7.927, 4.447, 0.352], [1.844, 9.417, 4.106], [4.069, 3.487, 5.206], [0.773, 2.195, 7.592], [10.091, 4.355, 5.984], [8.048, 6.193, 8.439], [6.314, 1.57, 10.538]], "Zr": [[6.436, 9.327, 7.959], [9.446, 7.38, 5.182], [0.276, 4.373, 9.608], [9.734, 4.936, 2.726], [1.977, 7.334, 1.744], [0.007, 9.856, 6.666], [8.801, 1.664, 2.425], [1.534, 1.93, 4.172], [7.348, 10.01, 4.437], [4.753, 0.531, 2.527], [6.956, 4.817, 5.691], [4.931, 6.586, 0.162], [6.909, 6.68, 2.964], [0.443, 7.722, 9.054], [5.964, 4.02, 8.691], [2.626, 4.066, 1.914], [4.311, 0.077, 6.156], [3.532, 9.629, 9.748], [4.041, 7.413, 5.388], [9.265, 0.434, 9.821]]}}, "structure_relaxed_by_dft": {"cubic_cell_side_angstrom": 10.625, "positions_angstrom": {"O": [[9.666, 6.109, 9.37], [3.385, 1.85, 5.515], [0.386, 7.871, 0.516], [0.134, 2.029, 9.477], [1.854, 3.499, 0.119], [5.466, 8.466, 9.66], [6.707, 0.319, 6.553], [2.982, 6.342, 6.634], [8.626, 3.458, 5.501], [9.794, 4.08, 0.682], [8.132, 5.524, 4.08], [10.311, 9.688, 8.821], [8.026, 4.04, 9.135], [6.181, 3.488, 0.317], [6.43, 5.654, 7.437], [4.535, 10.345, 8.102], [10.189, 2.877, 3.268], [7.896, 3.596, 2.309], [3.308, 5.807, 1.11], [8.278, 5.9, 1.525], [0.527, 8.482, 4.971], [7.197, 0.005, 9.455], [2.472, 0.496, 10.611], [9.671, 7.49, 2.949], [8.071, 1.306, 4.505], [2.711, 3.917, 4.042], [2.261, 8.547, 8.782], [7.829, 7.953, 8.333], [2.074, 3.461, 8.124], [6.741, 5.822, 9.969], [8.918, 10.181, 2.975], [1.098, 9.198, 2.417], [2.946, 7.754, 3.608], [5.444, 8.668, 6.235], [5.165, 0.084, 0.458], [10.314, 0.675, 1.015], [0.708, 0.272, 4.833], [8.512, 9.339, 0.535], [5.518, 6.189, 4.665], [6.724, 3.064, 6.907], [6.52, 1.583, 2.151], [7.521, 7.977, 4.357], [3.013, 9.302, 5.681], [0.708, 2.893, 5.792], [8.806, 9.426, 5.866], [9.418, 1.172, 7.326], [4.273, 2.623, 2.131], [6.335, 7.6, 1.234], [2.902, 0.301, 3.414], [5.735, 3.517, 4.337], [1.678, 2.207, 2.167], [1.074, 5.448, 2.192], [4.304, 5.27, 9.241], [10.251, 3.968, 7.751], [1.509, 0.609, 7.343], [8.164, 1.834, 0.295], [8.726, 5.858, 6.572], [5.469, 2.076, 9.056], [10.583, 5.574, 4.71], [4.333, 4.129, 6.841], [3.513, 8.23, 0.683], [5.375, 0.193, 4.411], [1.599, 5.876, 9.088], [6.307, 9.68, 2.437], [10.47, 7.784, 7.12], [5.587, 5.251, 2.048]], "Ti": [[1.247, 1.66, 0.45], [7.944, 1.775, 6.307], [6.657, 9.285, 0.623], [5.971, 3.455, 2.393], [9.905, 8.934, 1.924], [2.95, 5.104, 7.997], [7.913, 4.439, 0.365], [1.824, 9.428, 4.113], [4.075, 3.497, 5.191], [0.803, 2.196, 7.585], [10.09, 4.341, 5.977], [8.044, 6.196, 8.441], [6.304, 1.554, 10.513]], "Zr": [[6.438, 9.327, 7.932], [9.432, 7.361, 5.183], [0.265, 4.359, 9.606], [9.735, 4.936, 2.724], [1.98, 7.334, 1.749], [10.604, 9.85, 6.664], [8.793, 1.643, 2.426], [1.534, 1.941, 4.158], [7.32, 9.988, 4.443], [4.729, 0.526, 2.512], [6.953, 4.81, 5.694], [4.928, 6.602, 0.149], [6.878, 6.639, 2.968], [0.446, 7.714, 9.049], [5.958, 4.023, 8.698], [2.647, 4.073, 1.893], [4.296, 0.097, 6.15], [3.533, 9.626, 9.745], [4.025, 7.416, 5.38], [9.256, 0.45, 9.792]]}}, "run_times": ["melt and quench on the learned potential PET-MAD-S 1.6, 6 runs (99 to 102 atoms): 6,773 to 9,189 s each on 4 vCPUs (AMD EPYC).", "r²SCAN+rVV10 relaxation in VASP, 6 runs (99 to 102 atoms): 371 to 1,358 s each on 16 vCPUs (AMD EPYC, Intel Xeon).", "r²SCAN response to a field in VASP, 4 runs (99 to 102 atoms): 1,044 to 1,435 s each on 16 vCPUs (Intel Xeon).", "r²SCAN+rVV10 force constants in VASP, 4 runs (99 to 102 atoms): 698 to 1,216 s each on 16 vCPUs (AMD EPYC, Intel Xeon).", "r²SCAN+rVV10 elastic constants in VASP, 6 runs (99 to 102 atoms): 829 to 1,401 s each on 16 vCPUs (AMD EPYC, Intel Xeon).", "HSE06 levels in VASP, 4 runs (99 to 102 atoms): 187 to 759 s each on 16 vCPUs (AMD EPYC, Intel Xeon).", "r²SCAN optical spectrum in VASP, 4 runs (99 to 102 atoms): 704 to 1,151 s each on 16 vCPUs (AMD EPYC, Intel Xeon)."]}